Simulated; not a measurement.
{"material": "amorphous B₀.₈Ba₀.₂O₁.₄ on monolayer WSe₂", "family": "amorphous insulators on monolayer channels", "design": {"channel": "WSe2", "host": "B", "guest": "Ba", "share": 0.2, "nitrogen": 0}, "what": "one periodic stack of amorphous B₀.₈Ba₀.₂O₁.₄ and monolayer WSe₂, with two interfaces", "formula": "Ba12W12B48H8O88Se24", "method": "A stack is periodic, with one perfect trigonal prismatic sheet of 12 formula units between the two faces of a film of the insulator. The film was melted and quenched alone by the learned potential PET-MAD, with every mass set to 25 u, and four hydrogens on each face, which extra anions balance (two H₂O in an oxide). Restraints kept it within 21 Å, the anions apart, and each hydrogen on an anion near its face. That potential, with D3's dispersion, laid the sheet on the film and set the stack's height. Then r²SCAN+rVV10 relaxed its atoms for up to about eight steps at Γ, and r²SCAN at one other k-point lined up the sheet and the film's middle by the potentials at their atoms. The insulator's edges are medians over 6 cells of the glass alone, which PET-MAD quenched and r²SCAN relaxed. They are from PBE0 with 1/ε∞ of exact exchange, in one snapshot of PET-MAD's zero-point and 300 K vibrations. The sheet is cut from the 2H crystal, as r²SCAN+rVV10 relaxes that. Its edges are the free sheet's in HSE06, each moved as spin–orbit coupling moves r²SCAN's. The code is our DFT code, but for the crystal, the spin–orbit shifts and the glass's ε∞, which are VASP's.", "check_against_measurements": {"summary": "This method failed its check, against 20 barriers for holes by photoemission on MoS₂ and WS₂ of one or more layers. A change of insulator was 1.31 eV off (root mean square), where 0.5 was allowed and predicting no change gives 1.28. The values were 1.0 eV off, and the worst, one each of TiO₂ and ZnO, 2.5 eV. Three changes of channel on silica were 0.95 eV off, against 0.57. Six conduction edges by internal photoemission were from 0.4 eV too low to 1.4 eV too high. These figures are from before hydrogen was tethered to the anions in the melt. The channel's gap, which the barrier for electrons subtracts, is unchecked, as are the density, the permittivity and the bonds.", "properties": {}}, "caveats": ["The barriers rest on the dipoles of the film's faces, which the potential and the assumed amount of hydrogen set, and the standard errors leave that out. The potential feels no long-range field, and nothing keeps a film unpolarised. So a stack's barriers are for the film's middle, between faces whose own can differ by 2 eV. An insulator that is grown on a sheet may meet it quite differently, and its screening of the sheet's gap isn't included.", "A stack has a gap if r²SCAN gives it over 0.3 eV at its one k-point. The others are averaged in, and the mean is unsound if they are the majority.", "By our own rule, a cell is partly crystallised if its cations' strongest Bragg peak is over half a perfect crystal's. Glassy ones have 0.15 to 0.4 of it, and some lie between.", "The hybrid's gaps of these glasses can miss those of real films by about 2 eV either way. Silica's is 9.9 eV against a measured 8.9 (Afanas'ev and Stesmans, 2000).", "The quick quench leaves defects in some films, such as molecules of water, or silicon with under four anions."], "this_stack": {"electron_barrier_ev": 2.86, "hole_barrier_ev": 3.761, "r2scan_gap_at_one_k_point_ev": 2.299}, "mean_of_all_stacks": {"electron_barrier_ev": 2.662, "hole_barrier_ev": 3.962, "percent_with_a_gap": 100.0}, "partly_crystallised": false, "strongest_bragg_peak_of_the_cations": 0.175, "closest_pair_across_without_hydrogen": {"atoms": "Se–O", "angstrom": 3.16}, "hydrogens_on_no_anion": 0, "oxygens_with_two_or_more_hydrogens": 1, "quench_ps": 15.3, "structure_from_learned_potential": {"lattice_angstrom": [[11.424, 0.0, 0.0], [-5.712, 9.894, 0.0], [0.0, 0.0, 27.924]], "sites_fractional": [["W", 0.1735, 0.6818, 0.0582], ["Se", 0.8401, 0.3481, 0.9988], ["Se", 0.84, 0.3488, 0.1181], ["W", 0.3405, 0.0143, 0.0588], ["Se", 0.007, 0.6819, 0.9986], ["Se", 0.0072, 0.6812, 0.1182], ["W", 0.1733, 0.1816, 0.059], ["Se", 0.8409, 0.8493, 0.0], ["Se", 0.8401, 0.848, 0.1184], ["W", 0.3413, 0.5153, 0.0586], ["Se", 0.0069, 0.1811, 0.9993], ["Se", 0.007, 0.1822, 0.1186], ["W", 0.5068, 0.8486, 0.0584], ["Se", 0.1739, 0.514, 0.9989], ["Se", 0.1737, 0.5147, 0.1172], ["W", 0.5076, 0.3486, 0.0589], ["Se", 0.1738, 0.0148, 0.9996], ["Se", 0.1738, 0.0149, 0.1183], ["W", 0.6735, 0.6819, 0.0586], ["Se", 0.3407, 0.3477, 0.9999], ["Se", 0.3408, 0.3487, 0.1183], ["W", 0.8401, 0.0157, 0.0591], ["Se", 0.5072, 0.6818, 0.9989], ["Se", 0.5072, 0.6827, 0.1178], ["W", 0.6736, 0.1818, 0.0587], ["Se", 0.3405, 0.8484, 0.9987], ["Se", 0.3399, 0.8475, 0.1181], ["W", 0.8408, 0.5153, 0.0583], ["Se", 0.5068, 0.1817, 0.9993], ["Se", 0.5066, 0.1814, 0.1184], ["W", 0.0072, 0.8478, 0.0589], ["Se", 0.6732, 0.5149, 0.9989], ["Se", 0.6747, 0.516, 0.1177], ["W", 0.0059, 0.3475, 0.0585], ["Se", 0.6742, 0.0154, 0.9991], ["Se", 0.6725, 0.0148, 0.1183], ["O", 0.8479, 0.6386, 0.4282], ["O", 0.4403, 0.6063, 0.6691], ["O", 0.3394, 0.9692, 0.3452], ["B", 0.8692, 0.2001, 0.4731], ["B", 0.2144, 0.8736, 0.2473], ["O", 0.255, 0.3642, 0.4056], ["O", 0.9465, 0.3285, 0.6927], ["O", 0.2572, 0.8816, 0.7792], ["B", 0.2941, 0.2862, 0.432], ["O", 0.4299, 0.4996, 0.8964], ["O", 0.8745, 0.6971, 0.6798], ["B", 0.7891, 0.3831, 0.477], ["B", 0.1928, 0.246, 0.8587], ["B", 0.1333, 0.8649, 0.7635], ["O", 0.0964, 0.9589, 0.7761], ["O", 0.9321, 0.2594, 0.8404], ["O", 0.2923, 0.9813, 0.2259], ["B", 0.9814, 0.2812, 0.7949], ["O", 0.8367, 0.6103, 0.7579], ["B", 0.251, 0.4861, 0.4919], ["B", 0.4306, 0.9339, 0.3368], ["O", 0.9027, 0.1517, 0.4318], ["O", 0.2696, 0.3066, 0.555], ["B", 0.9714, 0.0403, 0.3474], ["B", 0.266, 0.9258, 0.4663], ["O", 0.9445, 0.1849, 0.7594], ["B", 0.6, 0.2133, 0.7159], ["O", 0.7021, 0.4962, 0.8243], ["O", 0.5768, 0.2581, 0.8297], ["O", 0.0611, 0.4005, 0.7709], ["B", 0.0268, 0.3069, 0.728], ["Ba", 0.4351, 0.1965, 0.2803], ["B", 0.8587, 0.9332, 0.6066], ["B", 0.4239, 0.8293, 0.6411], ["O", 0.8471, 0.8069, 0.614], ["O", 0.6926, 0.1346, 0.8402], ["O", 0.8749, 0.0197, 0.6418], ["B", 0.6845, 0.275, 0.6094], ["B", 0.5686, 0.7312, 0.6521], ["O", 0.1443, 0.3575, 0.4973], ["O", 0.5666, 0.1524, 0.6128], ["B", 0.3504, 0.5942, 0.6326], ["B", 0.4735, 0.0693, 0.6512], ["O", 0.4655, 0.5155, 0.3638], ["O", 0.5753, 0.6978, 0.6013], ["O", 0.1595, 0.5634, 0.2338], ["O", 0.1396, 0.1541, 0.8212], ["B", 0.3963, 0.2112, 0.6913], ["O", 0.1766, 0.1825, 0.2631], ["O", 0.8873, 0.5165, 0.4877], ["O", 0.1996, 0.2055, 0.9038], ["O", 0.4646, 0.0172, 0.8192], ["O", 0.7411, 0.5691, 0.3534], ["O", 0.2874, 0.0669, 0.8273], ["O", 0.1353, 0.3083, 0.7024], ["B", 0.8401, 0.6076, 0.4767], ["B", 0.5237, 0.6107, 0.3984], ["O", 0.8424, 0.3007, 0.4623], ["B", 0.5813, 0.5784, 0.602], ["O", 0.1443, 0.3628, 0.2983], ["O", 0.3065, 0.2548, 0.6963], ["O", 0.3762, 0.1163, 0.6591], ["Ba", 0.0339, 0.3838, 0.3822], ["O", 0.3756, 0.611, 0.8348], ["O", 0.5184, 0.2705, 0.7189], ["B", 0.1772, 0.2529, 0.5136], ["O", 0.8916, 0.9625, 0.3094], ["O", 0.6396, 0.8266, 0.3208], ["O", 0.7822, 0.3287, 0.6466], ["O", 0.5279, 0.7604, 0.7769], ["O", 0.6799, 0.5767, 0.6294], ["O", 0.8474, 0.9566, 0.5582], ["O", 0.4565, 0.6648, 0.4222], ["B", 0.8115, 0.2565, 0.8453], ["Ba", 0.5554, 0.1745, 0.4044], ["O", 0.9421, 0.6821, 0.8346], ["O", 0.9012, 0.4913, 0.3491], ["O", 0.4953, 0.5718, 0.2207], ["O", 0.6594, 0.3424, 0.472], ["B", 0.1719, 0.0595, 0.8084], ["O", 0.4699, 0.8954, 0.2942], ["O", 0.8906, 0.9707, 0.4759], ["O", 0.3651, 0.5312, 0.5197], ["O", 0.3149, 0.3174, 0.3242], ["O", 0.0813, 0.1615, 0.3435], ["O", 0.7572, 0.7196, 0.8086], ["B", 0.317, 0.625, 0.4172], ["O", 0.5378, 0.3768, 0.2143], ["B", 0.6979, 0.3807, 0.8353], ["O", 0.3185, 0.6972, 0.6316], ["O", 0.6062, 0.7556, 0.8571], ["Ba", 0.5785, 0.5344, 0.74], ["O", 0.7354, 0.2838, 0.7303], ["O", 0.7968, 0.6556, 0.5112], ["B", 0.1772, 0.2522, 0.3064], ["B", 0.7621, 0.9412, 0.3104], ["B", 0.8204, 0.6309, 0.8088], ["O", 0.4908, 0.4727, 0.5755], ["B", 0.5757, 0.1381, 0.8312], ["B", 0.921, 0.0527, 0.5209], ["O", 0.8617, 0.1454, 0.5161], ["O", 0.2912, 0.4883, 0.6025], ["O", 0.7137, 0.3515, 0.5709], ["B", 0.776, 0.716, 0.6523], ["B", 0.7301, 0.7646, 0.8496], ["Ba", 0.0386, 0.254, 0.6089], ["O", 0.6537, 0.6558, 0.4142], ["B", 0.7706, 0.4589, 0.3441], ["O", 0.8251, 0.815, 0.8853], ["O", 0.8099, 0.3742, 0.8504], ["O", 0.5474, 0.8462, 0.6556], ["O", 0.239, 0.5685, 0.4581], ["O", 0.6623, 0.3377, 0.3344], ["O", 0.1548, 0.8291, 0.4533], ["O", 0.5552, 0.0903, 0.696], ["B", 0.5075, 0.7152, 0.8215], ["O", 0.2319, 0.378, 0.8499], ["Ba", 0.8955, 0.595, 0.5827], ["B", 0.3603, 0.3755, 0.3699], ["O", 0.252, 0.2264, 0.4748], ["O", 0.1333, 0.7649, 0.2686], ["Ba", 0.0805, 0.7466, 0.3646], ["B", 0.3368, 0.9892, 0.809], ["O", 0.2615, 0.6372, 0.377], ["B", 0.7454, 0.6185, 0.3971], ["O", 0.7283, 0.0409, 0.3074], ["B", 0.5945, 0.9309, 0.3221], ["O", 0.3963, 0.2907, 0.4035], ["B", 0.2602, 0.3321, 0.7203], ["B", 0.3456, 0.4961, 0.8613], ["B", 0.9213, 0.6932, 0.724], ["B", 0.8213, 0.3131, 0.6912], ["O", 0.9292, 0.9813, 0.3924], ["O", 0.0611, 0.7632, 0.7325], ["O", 0.3796, 0.0233, 0.4789], ["O", 0.3973, 0.9297, 0.6382], ["Ba", 0.3806, 0.6218, 0.2919], ["Ba", 0.7295, 0.9746, 0.7242], ["Ba", 0.4627, 0.2344, 0.5381], ["Ba", 0.2757, 0.6275, 0.7475], ["B", 0.3536, 0.4488, 0.5625], ["O", 0.6855, 0.7495, 0.6796], ["B", 0.5188, 0.4759, 0.2168], ["O", 0.3288, 0.4259, 0.7524], ["O", 0.5398, 0.9533, 0.3668], ["O", 0.0621, 0.1313, 0.5307], ["Ba", 0.646, 0.7565, 0.5051], ["B", 0.9111, 0.0343, 0.4336], ["H", 0.0984, 0.3566, 0.2688], ["H", 0.1593, 0.5628, 0.1992], ["H", 0.0897, 0.1063, 0.2557], ["H", 0.1326, 0.6296, 0.2438], ["H", 0.9363, 0.7226, 0.8641], ["H", 0.1695, 0.1107, 0.9065], ["H", 0.5069, 0.5897, 0.8993], ["H", 0.7957, 0.8382, 0.9144]]}, "structure_after_r2scan": {"lattice_angstrom": [[11.424, 0.0, 0.0], [-5.712, 9.894, 0.0], [0.0, 0.0, 27.924]], "sites_fractional": [["W", 0.1623, 0.7081, 0.0583], ["Se", 0.8286, 0.3739, 0.9986], ["Se", 0.8286, 0.3737, 0.1183], ["W", 0.3296, 0.0403, 0.0587], ["Se", 0.9954, 0.7074, 0.9986], ["Se", 0.996, 0.7069, 0.1187], ["W", 0.1624, 0.2076, 0.0587], ["Se", 0.829, 0.8745, 0.9997], ["Se", 0.8286, 0.8739, 0.1185], ["W", 0.3303, 0.5407, 0.0586], ["Se", 0.9959, 0.2071, 0.9986], ["Se", 0.9959, 0.2078, 0.1187], ["W", 0.4955, 0.8735, 0.0582], ["Se", 0.1627, 0.5403, 0.9988], ["Se", 0.1624, 0.5407, 0.1173], ["W", 0.4954, 0.3737, 0.0589], ["Se", 0.1621, 0.0397, 0.9995], ["Se", 0.1629, 0.0407, 0.1186], ["W", 0.6615, 0.7069, 0.0587], ["Se", 0.3292, 0.3739, 0.9991], ["Se", 0.3289, 0.3737, 0.1187], ["W", 0.8293, 0.0417, 0.0588], ["Se", 0.4956, 0.7067, 0.9984], ["Se", 0.4957, 0.7079, 0.1185], ["W", 0.6618, 0.2073, 0.0585], ["Se", 0.3291, 0.8741, 0.9984], ["Se", 0.3294, 0.8735, 0.1183], ["W", 0.8293, 0.5409, 0.0585], ["Se", 0.4952, 0.2075, 0.9987], ["Se", 0.4955, 0.2068, 0.1186], ["W", 0.9957, 0.8732, 0.059], ["Se", 0.6621, 0.5403, 0.9989], ["Se", 0.6626, 0.541, 0.1184], ["W", 0.9947, 0.3729, 0.0583], ["Se", 0.6627, 0.041, 0.9987], ["Se", 0.6615, 0.0404, 0.1183], ["O", 0.8138, 0.6156, 0.4261], ["O", 0.4389, 0.6038, 0.6687], ["O", 0.3228, 0.9474, 0.3559], ["B", 0.8813, 0.2008, 0.4728], ["B", 0.1957, 0.8355, 0.2585], ["O", 0.2175, 0.3224, 0.4032], ["O", 0.9808, 0.3723, 0.6956], ["O", 0.2683, 0.9145, 0.7672], ["B", 0.275, 0.2729, 0.4351], ["O", 0.4831, 0.4947, 0.8917], ["O", 0.8552, 0.675, 0.6808], ["B", 0.793, 0.3718, 0.4769], ["B", 0.2086, 0.2614, 0.8604], ["B", 0.1429, 0.8984, 0.7543], ["O", 0.1066, 0.9899, 0.7708], ["O", 0.9381, 0.235, 0.8358], ["O", 0.2608, 0.9401, 0.2339], ["B", 0.998, 0.274, 0.792], ["O", 0.8767, 0.6123, 0.7577], ["B", 0.2306, 0.4704, 0.4936], ["B", 0.4201, 0.9209, 0.3473], ["O", 0.9184, 0.1507, 0.4327], ["O", 0.2629, 0.301, 0.558], ["B", 0.9628, 0.0128, 0.3474], ["B", 0.2412, 0.9103, 0.4805], ["O", 0.9605, 0.1956, 0.7509], ["B", 0.6162, 0.2298, 0.7091], ["O", 0.7484, 0.5146, 0.8269], ["O", 0.6074, 0.2777, 0.822], ["O", 0.0874, 0.4011, 0.7753], ["B", 0.0533, 0.33, 0.7271], ["Ba", 0.4382, 0.168, 0.2766], ["B", 0.8547, 0.9273, 0.6061], ["B", 0.4235, 0.8291, 0.6428], ["O", 0.8529, 0.8053, 0.6147], ["O", 0.6998, 0.1329, 0.8331], ["O", 0.8759, 0.0159, 0.6412], ["B", 0.704, 0.2619, 0.6079], ["B", 0.5666, 0.728, 0.6518], ["O", 0.1273, 0.3421, 0.5024], ["O", 0.5847, 0.1388, 0.6079], ["B", 0.3476, 0.5932, 0.6331], ["B", 0.4885, 0.0738, 0.6471], ["O", 0.4223, 0.4884, 0.3596], ["O", 0.5725, 0.6988, 0.6002], ["O", 0.1153, 0.5177, 0.2371], ["O", 0.1527, 0.1774, 0.8207], ["B", 0.4137, 0.2269, 0.6829], ["O", 0.1937, 0.1632, 0.2583], ["O", 0.8753, 0.5111, 0.4854], ["O", 0.1933, 0.2084, 0.9048], ["O", 0.477, 0.0381, 0.8072], ["O", 0.6822, 0.5001, 0.3582], ["O", 0.3099, 0.102, 0.8164], ["O", 0.1643, 0.3379, 0.7008], ["B", 0.8128, 0.5886, 0.4748], ["B", 0.4854, 0.5802, 0.3952], ["O", 0.8636, 0.3072, 0.4616], ["B", 0.5782, 0.5796, 0.5994], ["O", 0.1704, 0.3473, 0.2932], ["O", 0.3189, 0.2648, 0.6872], ["O", 0.4017, 0.1369, 0.6494], ["Ba", 0.9964, 0.3363, 0.364], ["O", 0.4254, 0.6245, 0.8386], ["O", 0.5325, 0.2853, 0.7119], ["B", 0.166, 0.2411, 0.5177], ["O", 0.8617, 0.9083, 0.3199], ["O", 0.6107, 0.8, 0.3291], ["O", 0.8103, 0.2803, 0.6399], ["O", 0.5666, 0.767, 0.7779], ["O", 0.6783, 0.5764, 0.6251], ["O", 0.8314, 0.9439, 0.5583], ["O", 0.4219, 0.6359, 0.4202], ["B", 0.8249, 0.2465, 0.8405], ["Ba", 0.5178, 0.1543, 0.4117], ["O", 0.9937, 0.6959, 0.8312], ["O", 0.8805, 0.4757, 0.3517], ["O", 0.4635, 0.5573, 0.2238], ["O", 0.6595, 0.3116, 0.4779], ["B", 0.1875, 0.0894, 0.8026], ["O", 0.4752, 0.9074, 0.3034], ["O", 0.8901, 0.9631, 0.4774], ["O", 0.35, 0.5207, 0.5189], ["O", 0.301, 0.2615, 0.33], ["O", 0.0553, 0.1304, 0.3296], ["O", 0.809, 0.7362, 0.8065], ["B", 0.282, 0.5944, 0.4169], ["O", 0.5236, 0.3733, 0.2209], ["B", 0.7331, 0.3918, 0.8326], ["O", 0.3179, 0.6982, 0.6327], ["O", 0.6593, 0.7698, 0.8564], ["Ba", 0.6133, 0.5428, 0.7438], ["O", 0.7528, 0.3097, 0.7201], ["O", 0.766, 0.6335, 0.5093], ["B", 0.1807, 0.2232, 0.3021], ["B", 0.7419, 0.9059, 0.3239], ["B", 0.8676, 0.6432, 0.8077], ["O", 0.485, 0.473, 0.5738], ["B", 0.5922, 0.1512, 0.8222], ["B", 0.9121, 0.043, 0.5227], ["O", 0.8565, 0.1372, 0.5152], ["O", 0.2869, 0.4895, 0.6023], ["O", 0.7264, 0.3627, 0.5795], ["B", 0.7717, 0.709, 0.6504], ["B", 0.7855, 0.7853, 0.8473], ["Ba", 0.0412, 0.2549, 0.6113], ["O", 0.6142, 0.6202, 0.4117], ["B", 0.7447, 0.4171, 0.3481], ["O", 0.8845, 0.844, 0.8815], ["O", 0.8367, 0.3702, 0.8466], ["O", 0.5463, 0.844, 0.6569], ["O", 0.2106, 0.5456, 0.4593], ["O", 0.6539, 0.2863, 0.3385], ["O", 0.1297, 0.8086, 0.4703], ["O", 0.5683, 0.1021, 0.6932], ["B", 0.5554, 0.727, 0.8232], ["O", 0.2696, 0.3975, 0.8539], ["Ba", 0.9044, 0.6134, 0.5769], ["B", 0.3364, 0.3452, 0.3706], ["O", 0.2379, 0.2156, 0.4786], ["O", 0.1291, 0.7281, 0.2828], ["Ba", 0.0661, 0.7196, 0.3775], ["B", 0.352, 0.0194, 0.7971], ["O", 0.2225, 0.6025, 0.3769], ["B", 0.7022, 0.576, 0.3968], ["O", 0.7279, 0.0193, 0.3283], ["B", 0.5845, 0.917, 0.3354], ["O", 0.3922, 0.2966, 0.4112], ["B", 0.2853, 0.3449, 0.7161], ["B", 0.3936, 0.5059, 0.8628], ["B", 0.9321, 0.6999, 0.7207], ["B", 0.8472, 0.3214, 0.6861], ["O", 0.9526, 0.9817, 0.396], ["O", 0.0664, 0.8008, 0.7225], ["O", 0.3561, 0.0113, 0.4898], ["O", 0.4003, 0.9321, 0.6396], ["Ba", 0.356, 0.6241, 0.2913], ["Ba", 0.7397, 0.9785, 0.7206], ["Ba", 0.4664, 0.2368, 0.5446], ["Ba", 0.3056, 0.6264, 0.7544], ["B", 0.3454, 0.4448, 0.5627], ["O", 0.684, 0.7451, 0.678], ["B", 0.4942, 0.4656, 0.2222], ["O", 0.3584, 0.4244, 0.7514], ["O", 0.5193, 0.9264, 0.3795], ["O", 0.0522, 0.1195, 0.5362], ["Ba", 0.6287, 0.7503, 0.5001], ["B", 0.9238, 0.0319, 0.4357], ["H", 0.1319, 0.3448, 0.2622], ["H", 0.1174, 0.528, 0.2027], ["H", 0.1125, 0.0836, 0.2483], ["H", 0.093, 0.5843, 0.2501], ["H", 0.9933, 0.7367, 0.8613], ["H", 0.147, 0.1111, 0.906], ["H", 0.5661, 0.5797, 0.8954], ["H", 0.8536, 0.8662, 0.9105]]}, "definitions": "The barrier for holes is the channel's valence edge less the insulator's, and that for electrons is the insulator's conduction edge less the channel's. By our own rule, the glass's valence edge passes over one filled level for every 20 anions, which in oxides usually puts it 0.2 to 0.7 eV under the highest, and with nitrogen can put it further. Its conduction edge passes over up to as many empty levels that are spread over fewer than ten atoms.", "run_times": ["r²SCAN and HSE06 on the channel in our DFT code, 2 runs (3 to 12 atoms): 24 to 45 s each on 16 vCPUs (AMD EPYC, Intel Xeon).", "melt, quench and vibrations of the glass with PET-MAD, 6 runs (120 atoms): 1,248 to 2,331 s each on 4 vCPUs (AMD EPYC, Intel Xeon).", "r²SCAN relaxation of the glass in our DFT code, 6 runs (120 atoms): 449 to 1,392 s each on 16 vCPUs (AMD EPYC, Intel Xeon).", "levels of the glass in our DFT code, once with HSE06 and twice with dielectric-dependent PBE0, 6 runs (120 atoms): 232 to 1,377 s each on 16 vCPUs (AMD EPYC, Intel Xeon).", "melt and quench of the film with PET-MAD, 16 runs (156 atoms): 1,257 to 3,129 s each on 4 vCPUs (AMD EPYC, Intel Xeon).", "relaxation of the sheet on the film with PET-MAD and D3, 16 runs (192 atoms): 306 to 1,503 s each on 4 vCPUs (AMD EPYC, Intel Xeon).", "r²SCAN+rVV10 relaxation of the stack in our DFT code, 16 runs (192 atoms): 70 to 248 s each on 16 vCPUs (AMD EPYC, Intel Xeon)."]}